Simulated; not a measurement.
{"formula": "LaCdSbO", "space_group": "P4/nmm", "property": "lattice thermal conductivity", "of": {"temperature_K": 300}, "method": {"name": "the phonons' Boltzmann equation with three-phonon, four-phonon and isotope scattering, and wave-like tunnelling between branches, on forces from r²SCAN", "program": "The DFT code, phono3py 4.13 and FourPhonon 1.3, with our own scripts for the force constants", "known_error": "In our test of r²SCAN near 300 K on 44 crystals that are bonded in three dimensions, it lay typically 13% above single crystals' measured values and 50% above polycrystals', and one in ten was off by a factor of 2."}, "notes": ["The crystal is taken as perfectly ordered, and any mixing of its elements on one kind of site, as in a solid solution, would usually lower the conductivity, and greatly if their masses differ widely.", "The conductivity is a mean over directions, for the perfect lattice as it is at 0 K, whether or not that survives to this temperature.", "The force constants were fitted to the forces in 90 randomly displaced supercells, with Born charges found by perturbation theory with r²SCAN.", "The strongest bonds set the cubic forces' share, which says little of a loosely held atom.", "The carriers' medians are weighted by the heat that each mode carries, and that of the free path needn't be the product of the other two. These medians follow whichever modes still carry the heat, so more scattering can raise them.", "Branches are counted from the lowest at each wavevector.", "The phonons' mesh has 1,183 wavevectors, and a listed mode's share of the heat is that of all its equivalent wavevectors together. The modes nearest Γ also stand for the longer waves that the mesh misses, so their shares, and those of the lowest frequencies, depend on the mesh.", "Tunnelling between branches is in the conductivity, and is left out of the shares of the heat and of the medians.", "Wavevectors q are in the reciprocal axes of the conventional cell.", "The values leave out spin–orbit coupling.", "The remaining notes are on the crystal's structure and ground state.", "With spin–orbit coupling a gap in r²SCAN is usually too narrow, so it needn't be nearer the real one than the gap without."], "caution": "The crystal's structure or ground state is in some doubt; see the notes after the results.", "structure": {"origin_choice": 2, "cell": {"a": 4.348, "c": 9.797}, "sites": [["La", "2c", 0.25, 0.25, 0.3878], ["Cd", "2a", 0.75, 0.25, 0], ["Sb", "2c", 0.25, 0.25, 0.8032], ["O", "2b", 0.75, 0.25, 0.5]], "relaxed_in": "r²SCAN", "starting_structure": "a calculated one, made by putting other elements into a structure from the Materials Project or the Crystallography Open Database and relaxing it with the learned potential PET-OMat"}, "values": {"conductivity_W_per_m_K": 2.4, "conductivity_by_axis_W_per_m_K": {"a": 2.8, "b": 2.8, "c": 1.7}, "isotopically_pure_conductivity_W_per_m_K": 2.4, "conductivity_in_100_nm_grains_W_per_m_K": 1.6, "conductivity_by_axis_within_one_100_nm_grain_W_per_m_K": {"a": 2.0, "b": 2.0, "c": 0.89}, "frequency_below_which_heat_is_carried_in_100_nm_grains_cm-1": {"50%": 58, "90%": 294}, "percent_of_heat_by_the_lowest_three_branches_in_100_nm_grains": 47, "lattice_thermal_diffusivity_mm2_per_s": 1.4, "isochoric_heat_capacity_MJ_per_m3_K": 1.68, "heat_carriers": {"median_free_path_nm": 23, "median_speed_km_per_s": 1.9, "median_lifetime_ps": 12, "percent_of_heat_capacity_that_carries_half_the_heat": 0.89}, "frequency_below_which_heat_is_carried_cm-1": {"50%": 35, "90%": 270}, "percent_of_heat_by_frequency_cm-1": {"0 to 50": 61, "50 to 100": 22, "100 to 150": 3, "150 to 200": 2, "200 to 250": 1, "250 to 300": 6, "300 to 350": 2, "over 350": 3}, "percent_of_heat_by_branch": {"1": 17, "2": 15, "3": 32, "4": 5, "5": 6, "6": 3, "7 to 24": 21}, "modes_that_carry_the_most_heat": [{"branch": 3, "at": "q = (1/13, 0, 0)", "equivalent_wavevectors": 4, "frequency_cm-1": 25, "speed_km_per_s": 4.0, "lifetime_ps": 92, "percent_of_heat": 9.9}, {"branch": 3, "at": "q = (0, 0, 1/7)", "equivalent_wavevectors": 2, "frequency_cm-1": 16, "speed_km_per_s": 3.3, "lifetime_ps": 220, "percent_of_heat": 5.7}, {"branch": 1, "at": "q = (1/13, 0, 1/7)", "equivalent_wavevectors": 8, "frequency_cm-1": 15, "speed_km_per_s": 1.9, "lifetime_ps": 110, "percent_of_heat": 4.2}, {"branch": 3, "at": "q = (1/13, 0, 1/7)", "equivalent_wavevectors": 8, "frequency_cm-1": 29, "speed_km_per_s": 3.7, "lifetime_ps": 24, "percent_of_heat": 3.5}, {"branch": 2, "at": "q = (1/13, 1/13, 0)", "equivalent_wavevectors": 4, "frequency_cm-1": 21, "speed_km_per_s": 2.2, "lifetime_ps": 84, "percent_of_heat": 2.3}, {"branch": 2, "at": "q = (1/13, 1/13, 1/7)", "equivalent_wavevectors": 8, "frequency_cm-1": 23, "speed_km_per_s": 2.1, "lifetime_ps": 43, "percent_of_heat": 1.9}, {"branch": 2, "at": "q = (1/13, 0, 0)", "equivalent_wavevectors": 4, "frequency_cm-1": 13, "speed_km_per_s": 2.1, "lifetime_ps": 64, "percent_of_heat": 1.9}, {"branch": 1, "at": "q = (1/13, 0, 0)", "equivalent_wavevectors": 4, "frequency_cm-1": 11, "speed_km_per_s": 1.9, "lifetime_ps": 69, "percent_of_heat": 1.6}], "heat_capacity_weighted_anharmonic_linewidth_percent_of_frequency": 4.0, "cubic_forces_at_classical_thermal_displacements_percent_of_harmonic": 19, "four_phonon_percent_of_heat_carrying_phonons_scattering": 9, "tunnelling_percent_of_conductivity": 5}, "ground_state": {"method": "r²SCAN", "program": "dft", "energy_above_hull_meV_per_atom": 0, "magnetic_order": "none"}, "notes_on_the_results": {"notes": ["The conductivity would be 9% higher without four-phonon scattering, and 2% lower in the relaxation-time approximation.", "Our own correction for the longest sound waves, which phono3py's mesh samples poorly, gives 14% of the conductivity.", "The grains' walls are taken to scatter every phonon. The conductivity in grains includes 0.12 W/(m K) of tunnelling, which was calculated again with the walls' scattering added to the modes' widths. The values by axis within one grain include tunnelling.", "Tunnelling isn't calculated again for the mean values without four-phonon scattering and with one isotope of each element, but is held at 0.12 W/(m K).", "By the fitted force constants, the lowest optical mode at Γ is 50 cm⁻¹, moving the atoms mostly perpendicular to c, with 52% of its kinetic energy on La and 36% on Cd; and the lowest mode of the waves that double the cell, at Z, is 29 cm⁻¹, moving the atoms mostly perpendicular to c, with 75% of its kinetic energy on La and 15% on Sb. Under 40 cm⁻¹ the fit can be off by tens of cm⁻¹, and can hide a weak instability. A mode can be low because its atoms are heavy, so these shares needn't show which atom is held most loosely.", "A separate calculation of its harmonic spectrum, by frozen waves, found no imaginary mode at its own wavevectors.", "The remaining notes are on the crystal's structure and ground state.", "Without spin–orbit coupling, a narrow gap in r²SCAN of a compound of Sb, Te, Hg or Tl can be too wide as well as too narrow."]}, "run_times": {"this_property": ["Drawing of randomly displaced supercells: 1 s on 4 vCPUs (AMD EPYC).", "r²SCAN single point, 56 runs: from 7 s (32 atoms, 12 k-points) to 57 s (40 atoms, 3×3×3 k-mesh) on 16 vCPUs, summing to 14 min.", "r²SCAN single point, 38 runs: from 22 s (32 atoms, 8 k-points) to 56 s (32 atoms, 2×2×2 k-mesh) on 4 vCPUs (Intel Xeon), summing to 25 min.", "r²SCAN DFPT permittivity and Born charges with their ground state (8 atoms, 128 k-points, 432-point k-mesh for the density and further k-points of its own for the field's response): 70 s on 16 vCPUs (Intel Xeon).", "phono3py and FourPhonon, phonon Boltzmann transport with three-phonon scattering and randomly sampled four-phonon processes, after a fit of force constants to given forces (8 atoms, 1,183 three-phonon q-points): 2.0 min on 16 vCPUs (AMD EPYC).", "Together these used 6.2 vCPU-hours."]}}